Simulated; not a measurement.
{"fragment": "Si2H6", "formula": "Si2H6", "covered_by": "acac*, 4 in the cell, or 2.5 a nm²", "abbreviations": {"acac": "acetylacetonate, C5H7O2"}, "face": "Ru(0001)", "about": "Part of a network of reactions for the thermal atomic layer deposition of Ru on itself. The slab was cut from the crystal at rev-vdW-DF2's lattice (a = 2.711, c = 4.276 Å), and is 6.4 Å thick, with its lowest 50% of atoms held. In rev-vdW-DF2's tests of this slab with Cl, CO and an adatom, a finer k-mesh than the energies' moved an energy of adsorption by up to 0.01 eV (0.5%), a wider cell (where the site was the same) by 0.01 eV (0.6%), and more held layers by 0.07 eV (3.3%), where the percentages are of those energies' mean size.", "method": "Plane-wave PAW DFT in our DFT code. rev-vdW-DF2 made the structures and vibrations, from starts that learned potentials proposed, and r²SCAN+rVV10, optB88-vdW and RPBE are single points on those structures. optB88-vdW is close kin to rev-vdW-DF2, so their agreement shows little. RPBE has no dispersion, so it binds large fragments too weakly, to the slab and to each other. A star marks what is adsorbed. Energies are electronic, with no zero-point energy unless they say so. PET-MAD ran with D3 dispersion. The slab is Ru100, with its lowest 50 atoms held, in a cell of 1.59 nm² by 25 Å, with a dipole correction. Its k-mesh is 2×2 shifted for structures and 3×3 shifted for energies, which are extrapolated from a Gaussian smearing of 0.2 eV. Each energy had a search for lower electronic states. rev-vdW-DF2's also tested for a magnet, and the other methods have spin only where it found one. In a bond or a structure the slab's atoms are marked (s) and the layer's (l), and z is from the slab's highest atom under the layer alone. Atoms count as bonded within 1.22 times the sum of their covalent radii plus 0.1 Å, and hollows of different stacking aren't told apart. Wavenumbers are with the slab held still, so by the reduced mass the stretch of a bond to one of its atoms is too low, by up to about half where that atom is much the lighter. The layer is held still too, so the stretch of a heavy atom's bond to one of its light atoms can be several times too low. The layer's copies are spectators, and whatever the equation names is added to them. Every structure has that same count, which stay whole on the slab but are arranged anew, and its energy is taken against the layer alone, as its own search arranged it, which needn't be the lowest way. What is added can squeeze the spectators into the rest of a small cell, which can cost more than on a wide face at this coverage. Only a metal atom that is added, bare or in a complex, may bond to spectators, and not if one of its ligands is their like. Any other bond to one counts as another species, and so as another step. Whether such a layer would form, or last at a process's temperature, isn't tested here.", "the_layer_alone_in_rev-vdW-DF2": {"copies_by_their_bonds": {"C to 1 Ru (×2); O to 1 Ru (×2)": 2, "C to 1 Ru (×3); O to 1 Ru; O to 2 Ru": 1, "C to 1 Ru; H to 1 Ru (×2); O to 1 Ru (×2)": 1}}, "known_errors": ["Against 9 binding energies of H, O and small molecules on Ru, Rh and Ir, derived from measurements, the mean absolute error was 0.33 eV (29% of the mean size) in rev-vdW-DF2, 0.49 (43%) in r²SCAN+rVV10, 0.33 (29%) in optB88-vdW and 0.29 (25%) in RPBE. In rev-vdW-DF2, all of them were too strong. RPBE's error is mostly that of NH₃ and two alkanes, which it binds too weakly or not at all. In rev-vdW-DF2, 7 differences between them of over 0.2 eV (0.61 on average) were 25% off, and 100% had the right sign. So rev-vdW-DF2 missed our pass mark (0.2 eV and 25%, with differences under 50% off and 85% right in sign). Trends between faces are barely tested. No measured case had a halogen, a precursor or a large ligand, or was on Mo or a compound.", "That check is of clean faces. Among spectators only two values were checked, water's binding among O on Ru and CO's barrier to burning among O on Rh (with 0.44 of a layer, against the measured 0.5), and the mean absolute error was 0.18 eV (20% of the mean size) in rev-vdW-DF2, 0.33 (37%) in r²SCAN+rVV10, 0.18 (21%) in optB88-vdW and 0.27 (30%) in RPBE. These are too few for a pass.", "A lower arrangement may exist. A fragment that is no step's reactant has seldom had such a start.", "Of 161 random states and tops on covered faces, a search twice as long from another seed found one lower by over 0.1 eV for 29 (18%), by 1.12 eV at most, and only a higher one for 25. It found one for 1 of the 2 that had none.", "In 14 random cases with no spin in the narrower cells, VASP's r²SCAN+rVV10 gave the saddles' heights over their two ends within 0.008 eV of this program's on average (1.0% of their mean size), and 0.04 eV at worst."], "search": "The learned potential PET-MAD relaxed 56 starts, and then 32 changes to the lowest. The starts brought the free molecule down onto the layer or into a hole in it, so a lower form may lie behind a barrier. Some were set aside, as it broke up (28 starts); it bonded to a spectator (1 start). Another learned potential relaxed the lowest again. DFT relaxed 5 of the proposed structures. The given state is from one that was taken from the path of a step.", "reaction": "Si2H6(g) → Si2H6*", "its_energy_eV": {"covered": {"rev-vdW-DF2": -4.27, "r²SCAN+rVV10": -5.15, "optB88-vdW": -4.0, "RPBE": -2.67, "range": "2.48 eV, 62% of their mean size (1.15 eV without RPBE)", "signs": "agree"}}, "in_rev-vdW-DF2": {"bonded": "Si to 3 Ru (×2); H to 1 Ru (×4)", "bonds_to_the_slab_Å": {"Si1–Ru(s)": [2.31, 2.34, 2.44], "H2–Ru(s)": [1.69], "H4–Ru(s)": [1.71], "Si5–Ru(s)": [2.34, 2.35, 2.36], "H6–Ru(s)": [1.68], "H8–Ru(s)": [1.7]}, "own_bonds_Å": {"Si1–H2": 1.77, "Si1–H3": 1.51, "Si1–H4": 1.77, "Si1–Si5": 2.83, "Si5–H6": 1.91, "Si5–H7": 1.5, "Si5–H8": 1.74}, "bader_charge_e": 0.37, "bader_charges_e": {"Si1": 1.57, "H2": -0.35, "H3": -0.64, "H4": -0.41, "Si5": 1.51, "H6": -0.28, "H7": -0.65, "H8": -0.38}, "work_function_eV": {"the_layer_alone": 3.63, "with_it": 3.31}, "wavenumbers_cm-1": "191 207 232 292 350 369 380 399 442 470 511 561 599 610 695 917 939 1005 1671 1702 1734 1771 2058 2071", "to_the_nearest_spectators_Å": ["H4–H(l) 2.08", "H8–O(l) 2.44", "Si5–H(l) 2.81"], "structure_Å": "Si1 0.00 0.00 1.66; H2 -1.41 -1.06 1.56; H3 -0.03 -0.03 3.16; H4 1.51 -0.92 1.63; Si5 1.54 2.38 1.63; H6 3.26 1.55 1.57; H7 1.60 2.35 3.13; H8 1.67 4.11 1.57; Ru(s) -1.30 -0.81 -0.11; Ru(s) 1.51 -0.81 -0.08; Ru(s) 0.08 1.59 -0.02; Ru(s) 2.94 1.54 -0.07; Ru(s) 1.48 3.96 -0.11; H(l) 3.14 -0.77 2.91; O(l) 2.61 6.34 1.95; H(l) -0.71 3.07 3.15"}, "notes": ["On the clean face it relaxed to SiH2* + SiH* + 3 H*.", "Some of the clean face's values are from a cell of another width."], "doubts": ["Some of these results are doubtful; see the notes after them."], "notes_on_the_results": {"doubts": ["In rev-vdW-DF2 1 of 5 starts of Si2H6* didn't stay as they were. The lowest of those became SiH3SiH2* + H*, 0.16 eV above the given state, which may be short-lived.", "On PET-MAD 29 of 56 starts of Si2H6* broke up, so it may split where it reaches the slab, as most of those starts put it in a ready hole in the layer. Its state is only the lowest that stayed whole."]}, "run_times": ["a search for a fragment's layers with the learned potential PET-MAD (226 atoms): 8,138 s on 16 vCPUs (AMD EPYC).", "anneals by molecular dynamics, and relaxations with a learned potential, and not DFT (156 atoms): 108 s on one shared H100.", "relaxations with a learned potential, and not DFT, 2 runs (156 to 164 atoms): 3 s each on one shared H100.", "rev-vdW-DF2 relaxation of a slab in our DFT code, 9 runs (156 to 164 atoms): 301 to 2,396 s each on 16 vCPUs (AMD EPYC, Intel Xeon).", "a run of our DFT code that needed more memory (156 atoms): 382 s on 16 vCPUs (AMD EPYC).", "rev-vdW-DF2 single point on a slab in our DFT code, with a search for lower electronic states (156 atoms): 546 s on 32 vCPUs (AMD EPYC).", "a search for a fragment's poses with the learned potential PET-MAD (108 atoms): 309 s on 16 vCPUs (AMD EPYC).", "a search for a fragment's poses among spectators with the learned potential PET-MAD (164 atoms): 2,693 s on 16 vCPUs (Intel Xeon).", "rev-vdW-DF2 single point on a slab in our DFT code, with a search for lower electronic states, 4 runs (156 to 164 atoms): 96 to 2,028 s each on 16 vCPUs (AMD EPYC, Intel Xeon).", "r²SCAN+rVV10 single point on a slab in our DFT code, with a search for lower electronic states, 3 runs (156 to 164 atoms): 575 to 1,750 s each on 16 vCPUs (AMD EPYC, Intel Xeon).", "optB88-vdW single point on a slab in our DFT code, with a search for lower electronic states, 3 runs (156 to 164 atoms): 153 to 178 s each on 16 vCPUs (AMD EPYC, Intel Xeon).", "RPBE single point on a slab in our DFT code, with a search for lower electronic states, 3 runs (156 to 164 atoms): 88 to 143 s each on 16 vCPUs (AMD EPYC, Intel Xeon).", "rev-vdW-DF2 force constants of an adsorbate by finite differences in our DFT code, 2 runs (164 atoms): 1,071 to 1,470 s each on 16 vCPUs (AMD EPYC, Intel Xeon).", "rev-vdW-DF2 relaxation with a molecule's height held in our DFT code, with the learned potential PET-MAD choosing the steps, 2 runs (164 atoms): 219 to 350 s each on 16 vCPUs (AMD EPYC, Intel Xeon)."]}